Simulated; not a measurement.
{"material": "HfO2 with N on 1.56% of the anion sites and F on 1.56% of the anion sites, stress-free", "wanted": "its permittivity, stiffness and piezoelectric constants", "series": ["Fluorite oxides with 1 N on anion sites and 1 F on anion sites, in a cell of 32 formula units, stress-free: the host changes", "HfO2 with 1 N on anion sites and 1 X on anion sites, in a cell of 32 formula units, stress-free: the element X changes", "HfO2 with n N on anion sites and n F on anion sites, in a cell of 32 formula units, stress-free: the number n changes"], "method": "Plane-wave PAW DFT in our DFT code, at 0 K, in a neutral periodic cell of 32 formula units, Hf32O62NF, with a smooth cutoff centred at 570 eV (510 in HSE06). Structures were searched with the learned potential PET-MAD, and relaxed on the forces of r²SCAN+rVV10. Vacancies and guest anions are on the lowest sites that a search of each stress-free phase found. The search for the tetragonal phase leans against forms in which Hf and Zr lose their eighth bond, so such a form can lie lower. The cell's edges are relaxed and its angles held, but for the monoclinic one. Values in r²SCAN, PBEsol, LDA and HSE06 are each relaxed again in that functional, on its own lattice. Gaps are between the last filled and the first empty level on four k-points that include Γ, after a search for lower electronic states. Optical permittivities and Born charges are by perturbation theory, on k-points that our DFT code refines. The ions' harmonic response, the stiffness and the Berry phases are by finite differences on the k-point (¼, ¼, ¼), and in HSE06 on those four points.", "definitions": "Permittivities are relative and at fixed strain, stiffnesses are at fixed field, and piezoelectric constants are the proper ones. All are those of one domain, with no part from moving walls, hopping defects or a change of phase. Axes 1, 2 and 3 are x, y and z, which lie along or near each cell's a, b and c. In the polar phase a is the long axis, and c points along the polarisation as counted from the fluorite structure. The tetragonal phase has a cell like the fluorite's, and its fourfold axis is that of its largest shift, which is usually a. d33f is along c, with the plane across it clamped. A mean is a third of the trace. The effective polar frequency is that at which one vibration with all the Born charges' strength would give the ions' part of the permittivity. The shifts are means along axis 3, for a field or a strain along it, and linearity is tested only there. Coordinations are Hoppe's effective ones.", "known_errors": ["Mean errors of r²SCAN+rVV10 against measurements at room temperature, with marks that were set beforehand: monoclinic and polar fluorites' static permittivity, 17% on 4 values (mark 25%); bulk yttria-stabilised zirconia's static permittivity, 21% on 4 values (mark 20%) and 44% on 1 change with doping, which misses; doped tetragonal and cubic films' static permittivity, 41% on 6 values (mark 25%), which misses; yttria-stabilised zirconia's optical permittivity, 9% on 1 value (mark 10%).", "For HfO2 and its alloys alone, the sizes were off by these amounts: static permittivity −31 to +145% (8 values).", "For ZrO2 and its alloys alone, the sizes were off by these amounts: static permittivity −11 to +27% (6 values); optical permittivity +9% (1 value).", "Laboratories differ by up to about half on these permittivities. Stiffnesses, piezoelectric constants, strained films and uncompensated vacancies weren't checked against measurements.", "Against denser k-meshes, in one or two doped cells, the semilocal permittivities, stiffnesses and e33 moved by 0.2% at most, and the shears' e by under 2%, but the one k-point splits tetragonal HfO2's two equal principal values by up to 6%.", "In 16 polar cells VASP, along our DFT code's patterns of shifts, differed on average by 2.9% in the ions' part of ε33, 3.7% in e33 and 0.6% in C33.", "In 3 doped hafnias, the standard deviation between two or three quasi-random arrangements was 0 to 2% in the monoclinic phase's mean static permittivity, 1 to 5% in the polar one's, 18 to 39% in the tetragonal one's and 7 to 43% in e33.", "In 5 doped zirconias, the standard deviation between two or three quasi-random arrangements was 0 to 1% in the monoclinic phase's mean static permittivity, 1 to 10% in the polar one's, 2 to 7% in the tetragonal one's and 3 to 32% in e33."], "doubts": ["Some of these results are doubtful; see the notes after them."], "phases": {"polar orthorhombic (Pca2₁)": {"mean_static_permittivity": {"r²SCAN+rVV10": 20.8, "r²SCAN": 21.4, "PBEsol": 22.1, "LDA": 20.9, "HSE06": 20.6}, "static_permittivity_11_22_33": {"r²SCAN+rVV10": [18.7, 22.3, 21.4], "r²SCAN": [19.1, 23.1, 22.1], "PBEsol": [19.9, 24.1, 22.4], "LDA": [18.9, 22.9, 21.0], "HSE06": [18.4, 22.0, 21.5]}, "mean_optical_permittivity": {"r²SCAN+rVV10": 4.74, "r²SCAN": 4.72, "PBEsol": 5.15, "LDA": 5.17, "HSE06": 4.43}, "e33_C_per_m2": {"r²SCAN+rVV10": -1.27, "r²SCAN": -1.16, "PBEsol": -1.21, "LDA": -1.34, "HSE06": -1.18}, "e31_C_per_m2": {"r²SCAN+rVV10": -1.53, "r²SCAN": -1.78, "PBEsol": -1.5, "LDA": -1.23, "HSE06": -1.81}, "e32_C_per_m2": {"r²SCAN+rVV10": -1.4, "r²SCAN": -1.41, "PBEsol": -1.36, "LDA": -1.32, "HSE06": -1.37}, "e15_C_per_m2": {"r²SCAN+rVV10": -0.24, "r²SCAN": -0.29, "PBEsol": -0.23, "LDA": -0.17, "HSE06": -0.31}, "e24_C_per_m2": {"r²SCAN+rVV10": 0.61, "r²SCAN": 0.6, "PBEsol": 0.65, "LDA": 0.68, "HSE06": 0.52}, "d33_pm_per_V": {"r²SCAN+rVV10": -1.8, "r²SCAN": -1.3, "PBEsol": -1.7, "LDA": -2.2, "HSE06": -1.4}, "d31_pm_per_V": {"r²SCAN+rVV10": -2.5, "r²SCAN": -3.5, "PBEsol": -2.6, "LDA": -1.5, "HSE06": -3.8}, "d32_pm_per_V": {"r²SCAN+rVV10": -1.8, "r²SCAN": -1.7, "PBEsol": -1.9, "LDA": -1.8, "HSE06": -1.5}, "d15_pm_per_V": {"r²SCAN+rVV10": -2.4, "r²SCAN": -3.2, "PBEsol": -2.5, "LDA": -1.6, "HSE06": -3.4}, "d24_pm_per_V": {"r²SCAN+rVV10": 6.3, "r²SCAN": 6.3, "PBEsol": 7.2, "LDA": 7.2, "HSE06": 5.3}, "d33f_pm_per_V": {"r²SCAN+rVV10": -3.09, "r²SCAN": -2.8, "PBEsol": -3.08, "LDA": -3.27, "HSE06": -2.83}, "C11_C22_C33_GPa": {"r²SCAN+rVV10": [413, 418, 412], "r²SCAN": [390, 416, 414], "PBEsol": [394, 398, 394], "LDA": [432, 418, 409], "HSE06": [384, 422, 419]}, "C23_C13_C12_GPa": {"r²SCAN+rVV10": [136, 120, 158], "r²SCAN": [135, 112, 148], "PBEsol": [133, 119, 153], "LDA": [142, 136, 172], "HSE06": [135, 108, 145]}, "C44_C55_C66_GPa": {"r²SCAN+rVV10": [97, 98, 139], "r²SCAN": [95, 92, 134], "PBEsol": [90, 91, 131], "LDA": [95, 101, 141], "HSE06": [98, 91, 133]}, "Hill_bulk_and_shear_moduli_GPa": {"r²SCAN+rVV10": [230, 120], "r²SCAN": [223, 117], "PBEsol": [222, 113], "LDA": [240, 119], "HSE06": [222, 118]}, "gap_eV": {"r²SCAN+rVV10": 4.61, "r²SCAN": 4.65, "PBEsol": 4.09, "LDA": 4.04, "HSE06": 5.7}, "lattice_constants_A": {"r²SCAN+rVV10": [5.232, 5.023, 5.052], "r²SCAN": [5.248, 5.034, 5.067], "PBEsol": [5.229, 5.022, 5.05], "LDA": [5.183, 4.981, 5.006], "HSE06": [5.246, 5.038, 5.069]}, "what_explains_them_in_r²SCAN+rVV10": {"volume_per_cation_site_A3": 33.19, "density_g_per_cm3": 10.534, "by_element": {"Hf": {"coordination": 6.8, "bond_A": 2.133, "bader_charge_e": 2.73, "mean_born_charge_e": 5.18, "shift_against_O_pm_per_MV_per_cm": 0.67, "shift_against_O_pm_per_percent_of_strain": -0.97}, "O": {"coordination": 3.4, "bond_A": 2.131, "bader_charge_e": -1.37, "mean_born_charge_e": -2.6}, "N": {"coordination": 3.9, "bond_A": 2.103, "bader_charge_e": -1.72, "mean_born_charge_e": -3.13, "shift_against_O_pm_per_MV_per_cm": 0.38, "shift_against_O_pm_per_percent_of_strain": -0.81}, "F": {"coordination": 3.0, "bond_A": 2.24, "bader_charge_e": -0.82, "mean_born_charge_e": -1.61, "shift_against_O_pm_per_MV_per_cm": -0.49, "shift_against_O_pm_per_percent_of_strain": 0.49}}, "largest_shear_stress_that_the_held_shape_leaves_GPa": 0.6, "anions'_mean_polar_shift_A": 0.284, "vacancies'_and_guest_anions'_sites": [{"what": "N", "bonded_sites": ["Hf", "Hf", "Hf", "Hf"]}, {"what": "F", "bonded_sites": ["Hf", "Hf", "Hf"]}], "effective_polar_frequency_per_cm": 313, "ions'_part_of_the_permittivity_33": {"linear": 16.7, "between fields of ±1 MV/cm": 16.7}, "with_the_ions_clamped": {"e33_C_per_m2": 0.61, "C33_GPa": 455}, "ions'_part_of_e33_C_per_m2": {"linear": -1.88, "between strains of ±0.5%": -1.88}}}, "tetragonal (P4₂/nmc)": {"mean_static_permittivity": {"r²SCAN+rVV10": 126.2, "PBEsol": 31.2, "LDA": 59.4}, "static_permittivity's_principal_values": {"r²SCAN+rVV10": [17.5, 111.6, 249.6], "PBEsol": [19.3, 35.2, 39.1], "LDA": [18.6, 75.8, 83.7]}, "mean_optical_permittivity": {"r²SCAN+rVV10": 4.78, "PBEsol": 5.14, "LDA": 5.24}, "Hill_bulk_and_shear_moduli_GPa": {"r²SCAN+rVV10": [188, 56]}, "gap_eV": {"r²SCAN+rVV10": 4.57, "PBEsol": 4.11, "LDA": 3.95}, "lattice_constants_A": {"r²SCAN+rVV10": [5.178, 5.053, 5.053], "PBEsol": [5.171, 5.051, 5.051], "LDA": [5.105, 5.009, 5.009]}, "share_of_Hf_and_Zr_with_eight_bonds_of_those_that_vacancies_allow": {"r²SCAN+rVV10": 0.97, "PBEsol": 0.44, "LDA": 0.97}, "no_value": {"r²SCAN": "It distorted past our own limits for counting it as that phase. It ended 0.32 Å rms from the pure tetragonal phase, with 0 atoms over 0.7 Å from its sites, and 34% of the way to the antipolar phase.", "HSE06": "It distorted past our own limits for counting it as that phase. It ended 0.32 Å rms from the pure tetragonal phase, with 0 atoms over 0.7 Å from its sites, and 35% of the way to the antipolar phase."}, "what_explains_them_in_r²SCAN+rVV10": {"volume_per_cation_site_A3": 33.05, "density_g_per_cm3": 10.576, "by_element": {"Hf": {"coordination": 6.6, "bond_A": 2.138, "bader_charge_e": 2.73, "mean_born_charge_e": 5.25, "shift_against_O_pm_per_MV_per_cm": 29.2}, "O": {"coordination": 3.3, "bond_A": 2.137, "bader_charge_e": -1.37, "mean_born_charge_e": -2.63}, "F": {"coordination": 2.8, "bond_A": 2.194, "bader_charge_e": -0.81, "mean_born_charge_e": -1.61, "shift_against_O_pm_per_MV_per_cm": -29.4}, "N": {"coordination": 3.8, "bond_A": 2.11, "bader_charge_e": -1.75, "mean_born_charge_e": -3.24, "shift_against_O_pm_per_MV_per_cm": 28.98}}, "largest_shear_stress_that_the_held_shape_leaves_GPa": 0.3, "anions'_mean_tetragonal_shift_along_a_b_c_A": [0.27, 0.01, 0.01], "vacancies'_and_guest_anions'_sites": [{"what": "F", "bonded_sites": ["Hf", "Hf", "Hf", "Hf"]}, {"what": "N", "bonded_sites": ["Hf", "Hf", "Hf", "Hf"]}], "effective_polar_frequency_per_cm": 114, "ions'_part_of_the_permittivity_33": {"linear": 172.4, "between fields of ±1 MV/cm": 661.3}}}, "monoclinic (P2₁/c)": {"mean_static_permittivity": {"r²SCAN+rVV10": 17.2, "r²SCAN": 17.5, "PBEsol": 18.1, "LDA": 17.3, "HSE06": 16.8}, "static_permittivity's_principal_values": {"r²SCAN+rVV10": [14.3, 17.9, 19.3], "r²SCAN": [14.6, 18.2, 19.6], "PBEsol": [15.0, 18.8, 20.4], "LDA": [14.3, 18.0, 19.6], "HSE06": [14.4, 17.4, 18.8]}, "mean_optical_permittivity": {"r²SCAN+rVV10": 4.59, "r²SCAN": 4.56, "PBEsol": 4.96, "LDA": 4.99, "HSE06": 4.28}, "Hill_bulk_and_shear_moduli_GPa": {"r²SCAN+rVV10": [199, 104]}, "gap_eV": {"r²SCAN+rVV10": 4.32, "r²SCAN": 4.37, "PBEsol": 3.8, "LDA": 3.72, "HSE06": 5.43}, "lattice_constants_A": {"r²SCAN+rVV10": [5.271, 5.1, 5.181], "r²SCAN": [5.301, 5.122, 5.18], "PBEsol": [5.278, 5.106, 5.174], "LDA": [5.224, 5.058, 5.139], "HSE06": [5.307, 5.134, 5.174]}, "what_explains_them_in_r²SCAN+rVV10": {"angles_deg": [90.0, 90.0, 99.4], "volume_per_cation_site_A3": 34.35, "density_g_per_cm3": 10.176, "by_element": {"Hf": {"coordination": 6.7, "bond_A": 2.127, "bader_charge_e": 2.72, "mean_born_charge_e": 5.12, "shift_against_O_pm_per_MV_per_cm": 0.49}, "O": {"coordination": 3.4, "bond_A": 2.127, "bader_charge_e": -1.36, "mean_born_charge_e": -2.57}, "N": {"coordination": 3.9, "bond_A": 2.109, "bader_charge_e": -1.74, "mean_born_charge_e": -3.12, "shift_against_O_pm_per_MV_per_cm": 0.12}, "F": {"coordination": 2.9, "bond_A": 2.205, "bader_charge_e": -0.81, "mean_born_charge_e": -1.6, "shift_against_O_pm_per_MV_per_cm": -0.08}}, "largest_shear_stress_that_the_held_shape_leaves_GPa": 0.3, "vacancies'_and_guest_anions'_sites": [{"what": "N", "bonded_sites": ["Hf", "Hf", "Hf", "Hf"]}, {"what": "F", "bonded_sites": ["Hf", "Hf", "Hf"]}], "effective_polar_frequency_per_cm": 348, "ions'_part_of_the_permittivity_33": {"linear": 13.2, "between fields of ±1 MV/cm": 13.2}}}}, "changes": {"from": "HfO2, stress-free", "the polar phase's mean static permittivity": {"r²SCAN+rVV10": -0.1, "r²SCAN": -0.2, "PBEsol": -0.2, "LDA": -0.2, "HSE06": -0.2, "methods_agree_on_the_sign": "too close to tell"}, "the polar phase's e33, in C/m²": {"r²SCAN+rVV10": 0.13, "r²SCAN": 0.11, "PBEsol": 0.13, "LDA": 0.13, "HSE06": 0.12, "methods_agree_on_the_sign": "yes"}, "the polar phase's d33 with its plane clamped, in pm/V": {"r²SCAN+rVV10": 0.33, "r²SCAN": 0.3, "PBEsol": 0.34, "LDA": 0.37, "HSE06": 0.28, "methods_agree_on_the_sign": "yes"}, "the tetragonal phase's mean static permittivity": {"r²SCAN+rVV10": 46.6, "PBEsol": -54.2, "LDA": 3.2, "methods_agree_on_the_sign": "no"}, "the monoclinic phase's mean static permittivity": {"r²SCAN+rVV10": -0.1, "r²SCAN": -0.1, "PBEsol": -0.1, "LDA": -0.2, "HSE06": -0.2, "methods_agree_on_the_sign": "too close to tell"}}, "r²SCAN+rVV10_structure_of_the_polar_phase": {"cell_A": [[10.464, 0.0, 0.0], [0.0, 10.045, 0.0], [0.0, 0.0, 10.103]], "fractional_positions": {"Hf": "0.9839 0.9925 0.9988; 0.9839 0.9907 0.5008; 0.0156 0.7561 0.7494; 0.0163 0.7580 0.2509; 0.9834 0.4913 0.0006; 0.9821 0.4875 0.5012; 0.0152 0.2599 0.7485; 0.0162 0.2594 0.2499; 0.7664 0.9916 0.7489; 0.7670 0.9937 0.2527; 0.7363 0.7648 0.0085; 0.7338 0.7592 0.4997; 0.7756 0.4752 0.7430; 0.7662 0.4921 0.2500; 0.7333 0.2586 0.0020; 0.7366 0.2606 0.5017; 0.4833 0.9920 0.9987; 0.4843 0.9936 0.4992; 0.5077 0.7631 0.7458; 0.5153 0.7594 0.2503; 0.4848 0.4914 0.0007; 0.4842 0.4912 0.5009; 0.5167 0.2590 0.7504; 0.5167 0.2597 0.2508; 0.2635 0.9932 0.7492; 0.2662 0.9914 0.2496; 0.2326 0.7585 0.0001; 0.2322 0.7575 0.4993; 0.2668 0.4904 0.7502; 0.2665 0.4907 0.2501; 0.2336 0.2593 0.0001; 0.2340 0.2583 0.4997", "O": "0.8634 0.8535 0.8755; 0.8832 0.8541 0.6260; 0.8673 0.8547 0.3751; 0.8826 0.8554 0.1258; 0.9294 0.5900 0.8216; 0.8164 0.5933 0.5712; 0.9327 0.5899 0.3184; 0.8149 0.5908 0.0682; 0.8707 0.3507 0.8797; 0.8668 0.3549 0.3711; 0.8825 0.3563 0.1252; 0.9347 0.0869 0.8169; 0.8139 0.0843 0.5653; 0.9350 0.0894 0.3191; 0.8161 0.0888 0.0691; 0.6154 0.8865 0.8755; 0.6319 0.8939 0.6264; 0.6167 0.8961 0.3753; 0.6332 0.8977 0.1267; 0.5663 0.6611 0.5711; 0.6834 0.6624 0.3181; 0.5678 0.6621 0.0664; 0.6204 0.3961 0.8748; 0.6292 0.3961 0.6247; 0.6179 0.3963 0.3754; 0.6322 0.3957 0.1253; 0.6838 0.1593 0.8207; 0.5671 0.1606 0.5702; 0.6842 0.1622 0.3164; 0.5649 0.1612 0.0683; 0.3636 0.8561 0.8733; 0.3817 0.8561 0.6235; 0.3668 0.8549 0.3743; 0.3835 0.8551 0.1235; 0.4384 0.5904 0.8189; 0.3177 0.5907 0.5705; 0.4341 0.5898 0.3187; 0.3169 0.5896 0.0688; 0.3688 0.3556 0.8755; 0.3833 0.3545 0.6252; 0.3677 0.3555 0.3754; 0.3828 0.3552 0.1253; 0.4353 0.0875 0.8173; 0.3167 0.0892 0.5686; 0.4341 0.0899 0.3190; 0.3161 0.0892 0.0682; 0.1147 0.8935 0.8744; 0.1331 0.8933 0.6249; 0.1170 0.8947 0.3748; 0.1327 0.8956 0.1246; 0.1842 0.6597 0.8194; 0.0668 0.6586 0.5706; 0.1837 0.6601 0.3188; 0.0657 0.6611 0.0694; 0.1180 0.3968 0.8749; 0.1365 0.3938 0.6249; 0.1173 0.3942 0.3751; 0.1328 0.3955 0.1251; 0.1862 0.1609 0.8206; 0.0691 0.1572 0.5692; 0.1846 0.1609 0.3173; 0.0656 0.1613 0.0679", "N": "0.8822 0.3518 0.6243", "F": "0.6857 0.6594 0.8163"}}, "notes_on_the_results": {"doubts": ["In PBEsol the tetragonal cell has distorted with the cell's own period, and only 44% of the Hf and Zr that could have eight bonds keep them. That can halve its permittivity. The other methods are in a less distorted form.", "The tetragonal phase's ions don't respond linearly to fields of ±1 MV/cm in r²SCAN+rVV10, so its linear values may hold only for much smaller ones.", "The methods disagree widely on the tetragonal phase's mean static permittivity: from 31.2 to 126.2.", "The tetragonal phase's atoms moved further after its cell was relaxed, which leaves a stress of 2.9 GPa in PBEsol."]}, "run_times": ["one phase's search with PET-MAD, and its r²SCAN+rVV10 relaxations in our DFT code, 6 runs (96 atoms): 850 to 4,057 s each on 8 vCPUs (AMD EPYC, Intel Xeon).", "r²SCAN+rVV10 relaxations and responses to fields and strains, for 3 phases, in our DFT code (96 atoms): 5,442 s on 16 vCPUs (AMD EPYC).", "the phases relaxed again in r²SCAN, in our DFT code, with steps from PET-MAD (96 atoms): 788 s on 8 vCPUs (Intel Xeon).", "r²SCAN relaxations and responses to fields and strains, for 2 phases, in our DFT code (96 atoms): 1,698 s on 16 vCPUs (AMD EPYC).", "the phases relaxed again in PBEsol, in our DFT code, with steps from PET-MAD (96 atoms): 293 s on 8 vCPUs (Intel Xeon).", "PBEsol relaxations and responses to fields and strains, for 3 phases, in our DFT code (96 atoms): 1,978 s on 16 vCPUs (Intel Xeon).", "the phases relaxed again in LDA, in our DFT code, with steps from PET-MAD (96 atoms): 278 s on 8 vCPUs (Intel Xeon).", "LDA relaxations and responses to fields and strains, for 3 phases, in our DFT code (96 atoms): 2,141 s on 16 vCPUs (Intel Xeon 6975P-C).", "HSE06 relaxations and responses to fields and strains, for 3 phases, in our DFT code (96 atoms): 493 s on one H100."]}